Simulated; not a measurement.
{"formula": "MnSe", "space_group": "Fm-3m", "property": "infrared spectrum", "method": {"name": "r²SCAN, from the harmonic vibrations at Γ and the Born charges, with those charges from Berry phases, and with the electronic permittivity in HSE06", "program": "dft", "known_error": "In our tests of r²SCAN on 200 measured infrared and Raman lines of 41 crystals, half of the frequencies were within 1.6% and nine in ten within 7%, soft ones worst, but no intensity was compared with a measurement; none of those tests was on a magnet."}, "notes": ["By symmetry, the optical modes are T1u, seen in infrared spectra alone.", "The magnetic order has less symmetry than the atoms, and the modes are averaged over its domains, so any splitting that it causes is left out.", "The lines are at their harmonic, transverse frequencies. Stability away from Γ wasn't calculated. Intensities are areas, averaged over directions and for a mole of the formula as it's written. A relative one has the largest as 100. Only the main shares of the kinetic energy are given.", "The remaining notes are on the crystal's structure and ground state.", "A real form can lie above another if it is made at high pressure or temperature. DFT can also misrank two forms, as r²SCAN puts rutile above anatase, and hcp Co above bcc.", "The competing phase MnSe in space group F-43m has its ions in tetrahedra, and isn't the usual form, which is rock salt.", "r²SCAN can choose the wrong magnetic order, or give one to a crystal that really has none."], "caution": "Some of these results are doubtful; see the notes after them.", "values": {"infrared_active_lines": 1, "strongest_line_cm-1": 134, "its_intensity_km_per_mol": 685, "total_intensity_km_per_mol": 685, "highest_polar_longitudinal_frequency_cm-1": 232, "lines": [{"frequency_cm-1": 134, "symmetry": "T1u", "relative_intensity": 100, "raman_active": false, "kinetic_energy": "Mn 59%, Se 41%"}]}, "structure": {"cell": {"a": 5.423}, "sites": [["Mn", "4a", 0, 0, 0], ["Se", "4b", 0.5, 0.5, 0.5]], "relaxed_in": "r²SCAN", "starting_structure": "a measured one from the Crystallography Open Database"}, "ground_state": {"method": "r²SCAN", "program": "dft", "energy_above_hull_meV_per_atom": 40, "magnetic_order": "antiferromagnetic"}, "notes_on_the_results": {"notes": ["Those differ slightly, which adds to the error of any difference between the runs, and can by itself fail a check.", "The field's first k-mesh was too coarse, so HSE06's response is from a finer one. In our tests HSE06's electronic permittivity was 5% below the measured one in MnO, and 7 to 25% below PBEsol+U's in four oxides.", "The Born charges, as means over directions and each element's atoms, are 2.76 for Mn and −2.76 for Se. A flat surface's strongest phonon polariton, at which the permittivity is −1, lies at 223 cm⁻¹.", "The remaining notes are on the crystal's structure and ground state.", "The crystal lies 40 meV per atom above another structure of this formula, a measured one (COD 1010117) in space group F-43m.", "Without a U, the gap in r²SCAN of a compound with moments on an open d shell can be several times too narrow."]}, "run_times": {"this_property": ["r²SCAN finite-difference Γ-point phonons with their ground state (4 atoms, 196 k-points, spin-polarised): 21 s on 16 vCPUs (Intel Xeon).", "r²SCAN single point with Berry-phase polarisation, 3 runs (4 atoms, 8×8×8 k-mesh, spin-polarised): 16 to 54 s each on 4 vCPUs (Intel Xeon), summing to 1.7 min.", "HSE06 single point (4 atoms, 64 k-points, spin-polarised): 8 s on 16 vCPUs (Intel Xeon).", "HSE06 DFPT permittivity and Born charges with their ground state (4 atoms, 64 k-points, spin-polarised): 6.1 min on 16 vCPUs (Intel Xeon).", "PBEsol+U single point (4 atoms, 108 k-points, spin-polarised): 5 s on 4 vCPUs (AMD EPYC).", "PBEsol+U single point (4 atoms, 500 k-points, spin-polarised): 10 s on 4 vCPUs (Intel Xeon).", "PBEsol+U single point with band energies, 2 runs (4 atoms, 500 k-points, spin-polarised): 7 s (bands at 8 k-points) and 13 s (bands at 99 k-points) on 4 vCPUs (Intel Xeon).", "PBEsol+U DFPT permittivity and Born charges with their ground state (4 atoms, 64 k-points, spin-polarised): 33 s on 4 vCPUs (Intel Xeon).", "PBEsol+U DFPT permittivity and Born charges with their ground state (4 atoms, 196 k-points, further k-points of its own for the field's response, spin-polarised): 58 s on 4 vCPUs (Intel Xeon).", "HSE06 DFPT permittivity and Born charges with their ground state (4 atoms, 256 k-points, further k-points of its own for the field's response, spin-polarised): 3.2 min on 32 vCPUs (Intel Xeon).", "Together these used 3.7 vCPU-hours."]}}